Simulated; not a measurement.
{"formula": "NiMnNp2S5", "space_group": "Cmc2_1", "property": "Mössbauer parameters", "of": {"nucleus": "237Np"}, "method": {"name": "r²SCAN", "program": "dft", "known_error": "In our tests its isomer shifts missed 6 measured ones by 6 mm/s on average, of a range of 92."}, "notes": ["The parameters are for atoms at rest. They are calculated with harder PAW data than usual. Velocities are for the γ ray of 59.54 keV. The coupling is eQVzz, for the ground level's tabulated quadrupole moment Q of +3886 mb (Stone, IAEA, INDC(NDS)-0833, 2021). A site's number counts its element's sites in the structure's order.", "The isomer shift is against NpAl₂, from the density at the nucleus by a straight line that is fitted to the measured shifts of 6 sites. So few sites, of which only one is in a metal, make the known error itself unsure. The one of Np(VI) was missed by 16 mm/s when it was left out of the fit. We haven't compared this nucleus's calculated couplings with measured ones.", "Spin–orbit coupling is left out, which can move the gradients at and beside Np. In our tests it moved some heavy elements' by next to nothing, and Bi's in Bi₂Se₃ by over half.", "The gradients are those of the magnetic state, whose order, uneven filling of the orbitals or slight distortion can give a site a gradient or an asymmetry that the structure's symmetry forbids.", "The remaining notes are on the crystal's structure and ground state.", "A partly filled 5f shell has several states in r²SCAN, and a calculation can end in one that is up to 0.1 eV per atom above the lowest, with another gap and another ranking of the magnetic orders.", "The ground state's moments on neptunium are the spins alone, without the orbital moments that spin–orbit coupling brings. The real moments on neptunium, and their order, may be quite different, or they may vanish.", "r²SCAN puts the filled 5f levels of neptunium too high and the empty ones too low, which can close a gap, and then makes its magnetic order unreliable.", "Without a U, r²SCAN can turn an insulating sulfide or selenide with moments into a metal, as r²SCAN did GaV₄S₈ in our tests, though most such metals had no gap in HSE06 either.", "r²SCAN can give a metal moments that are too large, or that the real one lacks, and can choose the wrong order."], "caution": "The crystal's structure or ground state is in some doubt; see the notes after the results.", "values": {"sites": {"Np1": {"isomer_shift_mm_per_s": 19, "quadrupole_coupling_mm_per_s": null}, "Np2": {"isomer_shift_mm_per_s": 24, "quadrupole_coupling_mm_per_s": null}}, "mean_isomer_shift_mm_per_s": 22}, "structure": {"cell": {"a": 3.821, "b": 15.985, "c": 11.428}, "sites": [["Ni", "4a", 0, 0.0659, 0], ["Mn", "4a", 0, 0.3198, 0.4085], ["Np", "4a", 0, 0.3755, 0.7412], ["Np", "4a", 0, 0.3834, 0.0974], ["S", "4a", 0, 0.0023, 0.1727], ["S", "4a", 0, 0.1625, 0.4217], ["S", "4a", 0, 0.194, 0.7604], ["S", "4a", 0, 0.1933, 0.0794], ["S", "4a", 0, 0.4804, 0.4123]], "relaxed_in": "r²SCAN", "starting_structure": "a calculated one from the Alexandria database"}, "ground_state": {"method": "r²SCAN", "program": "dft", "energy_above_hull_meV_per_atom": 53, "magnetic_order": "ferrimagnetic", "kind_of_order_is_decided_in_this_method": false}, "notes_on_the_results": {"notes": ["At Np1 the calculation gives a quadrupole coupling eQVzz of +24.80 mm/s, from Vzz = +12.7 at 63° to its shortest bond (to S) and η = 0.10, with Vzz in 10²¹ V/m².", "At Np2 the calculation gives a quadrupole coupling eQVzz of −23.19 mm/s, from Vzz = −11.9 along a and η = 0.13, with Vzz in 10²¹ V/m².", "No quadrupole coupling is given as a value, since the f shell may be partly filled, and this calculation can't be relied on for which of its orbitals are filled.", "No hyperfine field is given, since at Np it usually comes mostly from the 5f electrons' orbital moment, which needs spin–orbit coupling.", "The remaining notes are on the crystal's structure and ground state.", "The magnetic order is undecided, since the lowest states are too close to rank with confidence.", "Spin–orbit coupling takes the ground state's density of states at the Fermi level from 0.30 to 0.58 per eV per atom. So large a change may come from a sharp peak, and is then unreliable."]}, "run_times": {"this_property": ["r²SCAN single point with electric field gradients, 2 runs (18 atoms, spin-polarised, 800 eV cutoff): 34 min (324 k-points) and 50 min (640 k-points) on 32 vCPUs (Intel Xeon)."]}}